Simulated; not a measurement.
{"formula": "Tb6Br7", "space_group": "C2/m", "property": "band gap", "method": {"name": "HSE06, without phonons or spin–orbit coupling", "program": "our DFT code", "known_error": "In our tests HSE06 left no gap in two magnets that are measured to have one of about 1 eV or more."}, "notes": ["The calculation keeps the crystal's symmetry, so it could miss a gap that needs orbitals or charges to order, or atoms to pair.", "The remaining notes are on the crystal's structure and ground state.", "Tb is calculated as trivalent, with its 4f electrons held in the core, so their moment and levels are left out. Its PAW file is pslibrary's, regenerated with an added f projector that was set by agreement with VASP.", "Without a U, r²SCAN+rVV10 can turn an insulating oxide or halide with moments into a metal.", "r²SCAN+rVV10 can give a metal moments that are too large, or that the real one lacks, and can choose the wrong order."], "caution": "Some of these results are doubtful; see the notes after them.", "structure": {"cell": {"a": 21.132, "b": 3.791, "c": 11.585, "beta": 124.27}, "sites": [["Tb", "4i", 0.1788, 0, 0.858], ["Tb", "4i", 0.2711, 0, 0.3381], ["Tb", "4i", 0.3754, 0, 0.9425], ["Br", "2a", 0, 0, 0], ["Br", "4i", 0.1064, 0, 0.5548], ["Br", "4i", 0.3334, 0, 0.6537], ["Br", "4i", 0.4512, 0, 0.2345]], "relaxed_in": "r²SCAN+rVV10", "starting_structure": "a calculated one from the Materials Project"}, "values": {"band_gap_eV": 0.0, "sizes_of_the_largest_moments_within_atomic_spheres_μB": {"Tb": 0.31}}, "ground_state": {"method": "r²SCAN+rVV10", "program": "our DFT code", "energy_above_hull_meV_per_atom": 58, "band_gap_eV": 0.0, "magnetic_order_without_4f_moments": "antiferromagnetic"}, "notes_on_the_results": {"notes": ["The valence and conduction bands overlap, by at least 0.67 eV.", "HSE06's run for the gap ends with other moments than the ground state's: the net moment per formula unit goes from 0.00 to 0.48 μB."]}, "run_times": {"this_property": ["Our DFT code, HSE06 single point with band energies (26 atoms, 18 k-points, bands at 11 k-points, spin-polarised): 61 min on 32 vCPUs (AMD EPYC)."]}}